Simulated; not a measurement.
{"formula": "HfTi2InN", "space_group": "P4/mmm", "property": "plasma frequency and Fermi velocity", "method": {"name": "r²SCAN", "program": "The DFT code and BoltzTraP2 26.3.1", "known_error": "In our tests on 28 metals, its plasma frequencies missed the measured ones by 13% in the median and were mostly too high, most of all in the magnets Fe and FeSn, at 1.7 and 2.6 times the measured."}, "notes": ["BoltzTraP2 interpolated the bands from 1496 irreducible k-points. The sums over the Fermi surface are at 300 K, without spin–orbit coupling. The plasma frequency is Drude's, unscreened. All electrons are taken to have one mean free path λ, which isn't calculated. Correlations that make electrons heavier are left out.", "These are the figures of the magnetic order that is given, and can change much with that order."], "caution": "The crystal's structure or ground state is in some doubt; see the notes after the results.", "structure": {"cell": {"a": 4.171, "c": 4.517}, "sites": [["Hf", "1a", 0, 0, 0], ["Ti", "2e", 0, 0.5, 0.5], ["In", "1c", 0.5, 0.5, 0], ["N", "1b", 0, 0, 0.5]], "relaxed_in": "r²SCAN", "starting_structure": "a calculated one from the Alexandria database"}, "values": {"plasma_frequency_eV": 1.76, "rms_fermi_velocity_1e5_m_per_s": 2.04, "resistivity_times_mean_free_path_1e-16_ohm_m2": 34.9, "lowest_plasma_frequency_eV": 1.75, "highest_plasma_frequency_eV": 1.78, "resistivity_times_mean_free_path_along_best_axis_1e-16_ohm_m2": 34.7, "resistivity_times_mean_free_path_along_worst_axis_1e-16_ohm_m2": 35.2}, "ground_state": {"method": "r²SCAN", "program": "dft", "energy_above_hull_meV_per_atom": 51, "magnetic_order": "antiferromagnetic"}, "notes_on_the_results": {"notes": ["The plasma frequency is 1.75 eV in the ab plane and 1.78 along c, with a root mean square of 1.76. On their own k-mesh, these sums have 0.45 states per eV and atom at the Fermi level.", "The resistivity times λ is 34.7 × 10⁻¹⁶ Ω m² in the ab plane and 35.2 along c, with a harmonic mean of 34.9.", "The remaining notes are on the crystal's structure and ground state.", "DFT often gives a metal weak moments that the real one lacks, so this one's may not be real."]}, "run_times": {"this_property": ["r²SCAN single point with band energies, 8 runs (10 atoms, 576 k-points, spin-polarised): from 19 s (bands at 96 k-points) to 40 s (bands at 320 k-points) on 16 vCPUs, summing to 4.5 min.", "BoltzTraP2, band interpolation and Boltzmann transport, 4 runs (10 atoms, 16 bands): from 4 s (96 irreducible k-points) to 16 s (1,496 irreducible k-points) on 4 vCPUs (AMD EPYC), summing to 31 s.", "Together these used 74 vCPU-minutes."]}}